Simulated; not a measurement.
{"reaction": "[Zn(NH₃)(H₂O)₅]²⁺ + NH₃ ⇌ [Zn(NH₃)₂(H₂O)₄]²⁺ + H₂O", "what": "Binding of NH₃, to give Zn(II) with 2 × ammonia, at a net charge of +2", "ligand": {"name": "ammonia", "as_a_neutral_molecule": "NH₃", "SMILES_without_its_movable_protons,_and_with_its_donors_numbered": "[NH3:1]"}, "about": "An equilibrium in water at 25 °C and infinite dilution, of the sort that decides what wet etches, cleans and polishes dissolve and keep in solution. A complex here has one central atom, and is given in its lowest form found, with whatever number of bound waters that has. Ions and ligands are crossed to fill series, so many of these species would really precipitate, polymerise or react further, or form too slowly to be seen, and none of that is considered.", "series": ["Binding of NH₃, to give M(II) with 2 × ammonia, at a net charge of +2", "Binding of L, with a charge of 0, to give Zn(II) with 2 × L, at a net charge of +2", "Binding of NH₃, to give Zn(II) with n × ammonia, at a net charge of +2"], "method": {"solvent": "There are two models of the water, both inside a continuum. The fuller one gives each solute 12 explicit outer waters, beyond any that are bound to its centre. The other has no outer waters. The continuum has no hydrogen bonds, and hydrates small or highly charged ions too weakly, so without outer waters a reaction that neutralises charge is often too favourable by many powers of ten.", "structures": "The learned potential OrbMol-v2, with a cheap continuum and corrections from DFT, searched the number of bound waters, the donors, the protons' places, the shape and the conformation. The lowest forms were then relaxed in B3LYP-D4 by PySCF, in C-PCM water with SMD's radii, with def2-SVP on H to F, def2-TZVP on heavier atoms (less the main groups' f functions), and diffuse functions on N, chalcogens and halogens. They were ranked by their free energy in ωB97M-V, the main method, less 8 kJ/mol for each bound water, which is our estimate of its gain from outer waters. The lowest was given outer waters, as were any close second and any likely form with one or two more bound waters, which may last only among outer ones. The lowest of those was then taken, by that method and the potential's vibrations, or by DFT's own where those were in doubt. It's used in every method. The model with no outer waters uses the form from which that cluster was begun, which needn't be its own lowest. Except under its clusters, a species is described below as it is with no outer waters.", "outer_waters": "The learned potential searched about 250 arrangements of the outer waters on that form, and B3LYP-D4 relaxed the whole of the likeliest cluster in which the solute keeps its protons and ligands. Its vibrations are from one-sided differences of DFT's forces, less the potential's estimate of their anharmonic error. A solute X has the chemical potential of X(H₂O)₁₂, less that of (H₂O)₁₂ at a twelfth of the liquid's concentration. One minimum so stands for the liquid's many arrangements. Bound waters may come off as it relaxes, which leaves more than 12 outer ones, and those further ones are subtracted at water's own chemical potential. The solute's conformation isn't searched again among the waters, so it may keep an inner hydrogen bond that they would really open. A free ligand, or an ion with only water's ligands, usually has the mean of two or three independent searches. Any CCSD(T) value with outer waters is ωB97M-V's, plus what CCSD(T) changes in the reaction without them, in which each proton is for this counted as H₃O⁺ less H₂O. There is none if a species has another form among the waters.", "free_energies": "All methods share the terms for nuclear motion: a rigid rotor with B3LYP-D4's unscaled harmonic vibrations, from differences of its forces, with Grimme's free-rotor entropy for modes under about 100 cm⁻¹. Small imaginary wavenumbers, which waters' nearly free turns often give, count as real. The terms include the spin's multiplicity and the symmetry number, which for a complex and its clusters is that of its donors on the nearest ideal polyhedron, halved if it's chiral and its ligand isn't. A linear complex has the whole molecule's, if that is larger. Other forms, conformers and orbital degeneracy aren't counted. Solutes are at 1 mol/L, and water is the pure liquid.", "energies": "Final energies are single points by PySCF, in the def2-TZVPD basis with density fitting, in SMD's continuum of water at 25 °C, with SMD18's radii for Br and I and at least 2 Å for each metal. Elements past Kr have def2's scalar-relativistic core potentials, and there is no other relativity, no spin–orbit coupling and no counterpoise correction. The second continuum is C-PCM, with 1.2 times the van der Waals radii (1.32 Å for H, and at least 2.4 Å for metals) and no surface tensions. The values in a vacuum are on the same structures. There most ions with two or more negative charges don't bind their last electrons, which only the basis holds in. CCSD(T) is a composite estimate of its basis limit in a vacuum, with ωB97M-V's solvation energy added: Hartree–Fock in quadruple zeta, MP2's correlation extrapolated from triple and quadruple zeta (both by PySCF), and Psi4's DLPNO-CCSD(T) less its local MP2 in triple zeta, with its normal cut-offs, but for a tight one on pairs and looser ones on triples. The bases are jun-cc-pV(n+d)Z for H, B to F and Al to Cl, cc-pwCVnZ for the d block, and aug-cc-pwCVnZ less its highest diffuse shell for the heavier p block, with core potentials from Cu on. The d block's outer cores and the heavier p block's d shells are correlated, and other cores are frozen. On 14 small reactions of ours, the local approximation was 0.014 eV (0.6% of their mean size) from canonical CCSD(T) on average, and at most 0.04 eV (3%), and bound every complex a little too weakly.", "water": "With outer waters, a water molecule's chemical potential is the step from (H₂O)₁₂ to (H₂O)₁₃, by the means of about 16 searches of each. Without them, it's that of one molecule in the continuum, at 55.34 mol/L.", "properties": "Charges, spins and Wiberg's bond orders are of ωB97M-V's orbitals in SMD, in intrinsic atomic orbitals that are built on the free atoms' Hartree–Fock orbitals. The frontier levels are that calculation's too, where the lowest empty one is often a diffuse state, and the dipole is about the centre of mass.", "tests": "Of 464 species that were searched again with twice the starts, 13 came out over 14 kJ/mol lower with outer waters, which is 2.5 powers of ten in a constant, and 13 as much higher. The largest fall was 25 kJ/mol. Of 925 searches of outer waters on ions that had several, 1 ended over 25 kJ/mol above their middle one, or the lower of two. Such a stray is left out, but wouldn't be noticed in a complex with a ligand, which nearly always has only one. In 189 reactions with no outer waters, ωB97M-V/def2-QZVPPD was 2.9 kJ/mol from the main method on average (4.2% of their free energies' mean size). In 189 reactions with no outer waters, ωB97M-V by Psi4 was 0.9 kJ/mol from the main method on average (1.3% of their free energies' mean size).", "runs": "The runs below include those on rival forms, whose warnings needn't apply to the forms that are used."}, "results": [{"model": "with 12 outer waters", "equation": "[Zn(NH₃)(H₂O)₅]²⁺ + NH₃ ⇌ [Zn(NH₃)₂(H₂O)₄]²⁺ + H₂O", "known_error": "Against 553 binding constants that were measured, or follow from measured constants, ωB97M-V's values with 12 outer waters were 2.5 powers of ten off on average (50% of their mean size), with a mean error of +1.8. The other methods' average misses were: PBE0-D3(BJ) 3.3, r²SCAN-D4 2.9, CCSD(T) 2.5 (on 131). Between like-charged cases that differ only in the ion or the ligand, the 2741 changes were off by 67% of their measured mean size, and 92% of the 1754 of a power of ten or more had the right sign. Within one oxidation state, the 2708 changes were off by 67% of their measured mean size, and 92% of the 1736 of a power of ten or more had the right sign. The check of ωB97M-V, whose marks were 2 powers of ten, 50% and 85%, was missed. For the 270 with a ligand that we class, like this one, as binding by one donor, the mean error was +0.3, with a standard deviation of 1.9. For the 78 with this case's charges, the mean error was +2.4, with a standard deviation of 1.8. For the 45 with this ion, the mean error was +2.7, with a standard deviation of 2.1. For the 23 with this ligand, the mean error was +1.3, with a standard deviation of 1.1.", "scatter": "Independent searches of one solute's outer waters scatter by about 6 kJ/mol, which here is a standard deviation of about 1.5 in the value.", "log₁₀ K of binding": {"ωB97M-V": 3.4, "PBE0-D3(BJ)": 4.3, "r²SCAN-D4": 3.3, "CCSD(T)": 3.4}, "agreement": "The 4 methods agree in sign, and span 1.0, or 29% of ωB97M-V's value. They share the structures and the model of the water, whose errors aren't in that spread."}, {"model": "with no outer waters", "equation": "[Zn(NH₃)(H₂O)₅]²⁺ + NH₃ ⇌ [Zn(NH₃)₂(H₂O)₄]²⁺ + H₂O", "known_error": "Against 553 binding constants that were measured, or follow from measured constants, ωB97M-V's values with no outer waters were 9.3 powers of ten off on average (185% of their mean size), with a mean error of +9.3. The other methods' average misses were: PBE0-D3(BJ) 10.0, r²SCAN-D4 10.1, LC-ωPBE-D3(BJ) 10.4, CCSD(T) 9.1 (on 188). Between like-charged cases that differ only in the ion or the ligand, the 2741 changes were off by 121% of their measured mean size, and 93% of the 1754 of a power of ten or more had the right sign. Within one oxidation state, the 2708 changes were off by 120% of their measured mean size, and 93% of the 1736 of a power of ten or more had the right sign. The check of ωB97M-V, whose marks were 2 powers of ten, 50% and 85%, was missed. For the 270 with a ligand that we class, like this one, as binding by one donor, the mean error was +6.9, with a standard deviation of 5.1. For the 78 with this case's charges, the mean error was +4.3, with a standard deviation of 3.5. For the 45 with this ion, the mean error was +8.0, with a standard deviation of 5.3. For the 23 with this ligand, the mean error was +3.0, with a standard deviation of 1.5.", "log₁₀ K of binding": {"ωB97M-V": 4.0, "PBE0-D3(BJ)": 4.7, "r²SCAN-D4": 4.1, "LC-ωPBE-D3(BJ)": 4.9, "CCSD(T)": 4.1}, "agreement": "The 5 methods agree in sign, and span 0.9, or 23% of ωB97M-V's value. They share the structures and the model of the water, whose errors aren't in that spread.", "in_another_continuum": {"ωB97M-V in C-PCM": 4.4}}], "free_energy's_parts_kJ_per_mol": {"ωB97M-V energy in a vacuum": -51.2, "ωB97M-V SMD solvation": 15.4, "B3LYP-D4 nuclear motion, with spin and symmetry": 12.7, "total with no outer waters": -23.1, "ωB97M-V change to the model with outer waters": 3.9, "total with 12 outer waters": -19.2}, "species": [{"species": "[Zn(NH₃)(H₂O)₅]²⁺", "spin": "singlet", "coordination_number": 6, "shape": "octahedral", "opposite_each_other": ["H₂O and H₂O", "H₂O and H₂O", "H₂O and NH₃"], "bonds_to_the_centre": [{"donor": "NH₃", "B3LYP-D4_lengths_Å": [2.079], "ωB97M-V_bond_orders": [0.19]}, {"donor": "H₂O", "B3LYP-D4_lengths_Å": [2.152, 2.155, 2.159, 2.164, 2.17], "ωB97M-V_bond_orders": [0.11, 0.1, 0.1, 0.1, 0.1]}], "ωB97M-V_charges_e": {"Zn": 1.56, "NH₃": 0.12, "H₂O, on average": 0.06}, "most_positive_proton": {"on": "O", "ωB97M-V_charge_e": 0.433, "B3LYP-D4_bond_length_Å": 0.971}, "ωB97M-V_levels_eV": {"highest filled": -11.401, "lowest empty": 0.382}, "ωB97M-V_dipole_D": 4.31, "ωB97M-V_SMD_solvation_energy_kJ_per_mol": -889.4, "CCSD_T1_diagnostic": 0.0095, "B3LYP-D4_zero_point_energy_kJ_per_mol": 418.0, "symmetry_number": 4, "searched": {"relaxations by the learned potential": 264, "constitutions ranked by DFT": 8, "forms that DFT began to relax": 6}, "other_forms": [{"form": "[Zn(NH₃)(H₂O)₄]²⁺", "spin": "singlet", "shape": "trigonal bipyramidal", "donors": {"NH₃": 1, "H₂O": 4}, "free_energy_above_it_with_no_outer_waters_kJ_per_mol": {"ωB97M-V": 8.1, "PBE0-D3(BJ)": 5.0, "r²SCAN-D4": 10.6, "LC-ωPBE-D3(BJ)": 2.1}}, {"form": "[Zn(NH₃)(H₂O)₃]²⁺", "spin": "singlet", "shape": "tetrahedral", "donors": {"NH₃": 1, "H₂O": 3}, "free_energy_above_it_with_no_outer_waters_kJ_per_mol": {"ωB97M-V": 19.6, "PBE0-D3(BJ)": 13.9, "r²SCAN-D4": 26.3, "LC-ωPBE-D3(BJ)": 8.1}}], "its_clusters_with_outer_waters": [{"hydrogen_bonds_given_to_the_outer_waters": 10, "hydrogen_bonds_taken_from_them": 4, "ωB97M-V_charge_on_them_e": 0.47, "B3LYP-D4_bonds_to_the_centre_Å": {"NH₃": [2.104], "H₂O": [2.152, 2.157, 2.167, 2.182, 2.208]}, "ωB97M-V_chemical_potential_less_that_with_no_outer_waters_kJ_per_mol": -13.6}]}, {"species": "NH₃", "spin": "singlet", "most_positive_proton": {"on": "N", "ωB97M-V_charge_e": 0.304, "B3LYP-D4_bond_length_Å": 1.023}, "ωB97M-V_most_negative_donor's_charge_e": -0.91, "ωB97M-V_levels_eV": {"highest filled": -10.225, "lowest empty": 1.528}, "ωB97M-V_dipole_D": 2.06, "ωB97M-V_SMD_solvation_energy_kJ_per_mol": -13.8, "CCSD_T1_diagnostic": 0.0081, "B3LYP-D4_zero_point_energy_kJ_per_mol": 88.7, "symmetry_number": 3, "searched": {"relaxations by the learned potential": 88, "constitutions ranked by DFT": 1, "forms that DFT began to relax": 1}, "its_clusters_with_outer_waters": [{"hydrogen_bonds_given_to_the_outer_waters": 0, "hydrogen_bonds_taken_from_them": 1, "ωB97M-V_charge_on_them_e": -0.11, "ωB97M-V_chemical_potential_less_that_with_no_outer_waters_kJ_per_mol": 13.4}, {"hydrogen_bonds_given_to_the_outer_waters": 0, "hydrogen_bonds_taken_from_them": 1, "ωB97M-V_charge_on_them_e": -0.12, "ωB97M-V_chemical_potential_less_that_with_no_outer_waters_kJ_per_mol": 7.4}, {"hydrogen_bonds_given_to_the_outer_waters": 1, "hydrogen_bonds_taken_from_them": 1, "ωB97M-V_charge_on_them_e": -0.1, "ωB97M-V_chemical_potential_less_that_with_no_outer_waters_kJ_per_mol": 12.0}]}, {"species": "[Zn(NH₃)₂(H₂O)₄]²⁺", "spin": "singlet", "coordination_number": 6, "shape": "octahedral", "opposite_each_other": ["H₂O and H₂O", "H₂O and NH₃", "H₂O and NH₃"], "bonds_to_the_centre": [{"donor": "NH₃", "B3LYP-D4_lengths_Å": [2.101, 2.103], "ωB97M-V_bond_orders": [0.17, 0.17]}, {"donor": "H₂O", "B3LYP-D4_lengths_Å": [2.195, 2.195, 2.2, 2.211], "ωB97M-V_bond_orders": [0.09, 0.09, 0.09, 0.09]}], "ωB97M-V_charges_e": {"Zn": 1.55, "NH₃, on average": 0.11, "H₂O, on average": 0.06}, "most_positive_proton": {"on": "O", "ωB97M-V_charge_e": 0.431, "B3LYP-D4_bond_length_Å": 0.971}, "ωB97M-V_levels_eV": {"highest filled": -11.0, "lowest empty": 0.437}, "ωB97M-V_dipole_D": 4.73, "ωB97M-V_SMD_solvation_energy_kJ_per_mol": -857.1, "CCSD_T1_diagnostic": 0.0094, "B3LYP-D4_zero_point_energy_kJ_per_mol": 453.8, "symmetry_number": 2, "searched": {"relaxations by the learned potential": 352, "constitutions ranked by DFT": 12, "forms that DFT began to relax": 12}, "other_forms": [{"form": "[Zn(NH₃)₂(H₂O)₃]²⁺", "spin": "singlet", "shape": "trigonal bipyramidal", "donors": {"NH₃": 2, "H₂O": 3}, "free_energy_above_it_with_no_outer_waters_kJ_per_mol": {"ωB97M-V": -6.8, "PBE0-D3(BJ)": -10.3, "r²SCAN-D4": -5.0, "LC-ωPBE-D3(BJ)": -13.8}}, {"form": "[Zn(NH₃)₂(H₂O)₂]²⁺", "spin": "singlet", "shape": "tetrahedral", "donors": {"NH₃": 2, "H₂O": 2}, "free_energy_above_it_with_no_outer_waters_kJ_per_mol": {"ωB97M-V": -2.7, "PBE0-D3(BJ)": -8.7, "r²SCAN-D4": 2.4, "LC-ωPBE-D3(BJ)": -15.1}}], "B3LYP-D4_harmonic_wavenumbers_cm⁻¹": "89i 53 68 86 92 95 114 119 122 127 128 131 137 147 163 202 211 263 292 355 375 378 386 390 396 501 515 522 535 559 570 583 594 1203 1204 1572 1577 1578 1583 1585 1586 1588 1590 3453 3454 3565 3566 3566 3566 3749 3752 3757 3758 3826 3828 3833 3836", "B3LYP-D4_atoms_Å": "Zn 0.000 0.000 0.000; N 0.707 -0.866 1.779; H -0.042 -0.985 2.466; H 1.107 -1.795 1.619; H 1.435 -0.307 2.232; N 1.112 1.785 -0.053; H 0.515 2.615 -0.020; H 1.672 1.859 -0.906; H 1.763 1.859 0.733; O 1.417 -1.135 -1.233; O -1.743 0.869 1.012; O -0.920 0.585 -1.911; O -1.332 -1.732 -0.342; H -2.271 1.445 0.436; H -1.768 0.141 -2.075; H -0.844 -2.560 -0.479; H 1.430 -0.841 -2.158; H 2.340 -1.076 -0.937; H -1.931 -1.911 0.400; H -1.520 1.417 1.782; H -1.094 1.531 -2.043", "forms_compared_with_outer_waters": {"about": "Each is from its own search, and as DFT left it. Their free energies are by ωB97M-V and the learned potential's vibrations, and are unsure by about 10 kJ/mol. ", "forms": [{"form": "[Zn(NH₃)₂(H₂O)₄]²⁺", "spin": "singlet", "shape": "octahedral", "donors": {"NH₃": 2, "H₂O": 4}, "free_energy_kJ_per_mol": 0}, {"form": "[Zn(NH₃)₂(H₂O)₃]²⁺", "spin": "singlet", "shape": "trigonal bipyramidal", "donors": {"NH₃": 2, "H₂O": 3}, "free_energy_kJ_per_mol": 10}]}, "its_clusters_with_outer_waters": [{"hydrogen_bonds_given_to_the_outer_waters": 9, "hydrogen_bonds_taken_from_them": 4, "ωB97M-V_charge_on_them_e": 0.36, "B3LYP-D4_bonds_to_the_centre_Å": {"NH₃": [2.121, 2.126], "H₂O": [2.174, 2.203, 2.207, 2.217]}, "ωB97M-V_chemical_potential_less_that_with_no_outer_waters_kJ_per_mol": -7.8}], "the_first_cluster's_B3LYP-D4_atoms_Å": "Zn 0.000 0.000 0.000; N 1.078 -0.731 1.674; H 0.459 -1.152 2.369; H 1.746 -1.453 1.387; H 1.611 -0.004 2.156; N 0.910 1.920 -0.067; H 0.547 2.546 0.654; H 0.766 2.392 -0.962; H 1.921 1.865 0.074; O 1.360 -0.849 -1.468; O -1.611 0.705 1.334; O -1.248 0.613 -1.709; O -1.096 -1.926 -0.064; H -2.203 1.312 0.832; H -1.705 -0.169 -2.113; H -0.552 -2.737 -0.199; H 1.904 -0.166 -1.942; H 1.993 -1.464 -1.019; H -1.606 -2.048 0.772; H -1.208 1.251 2.064; H -1.957 1.216 -1.378; O -2.314 -1.753 -2.547; H -1.528 -2.105 -3.018; H -2.102 -1.965 -1.611; O -1.493 4.644 -0.357; H -2.007 5.463 -0.431; H -0.875 4.645 -1.139; O 0.181 4.594 -2.466; H 1.100 4.772 -2.212; H 0.195 3.692 -2.872; O -2.489 -1.704 2.279; H -2.336 -0.756 2.050; H -3.447 -1.833 2.218; O -2.914 2.338 -0.428; H -3.859 2.489 -0.575; H -2.478 3.229 -0.422; O 0.454 -4.071 -0.844; H 0.375 -3.806 -1.792; H 0.157 -4.992 -0.789; O 0.181 2.061 -3.504; H -0.173 1.957 -4.400; H -0.387 1.501 -2.914; O 2.724 -2.751 -0.069; H 3.548 -3.127 -0.413; H 2.020 -3.403 -0.296; O -0.392 2.152 3.237; H -0.260 3.043 2.823; H -0.913 2.316 4.037; O 2.645 1.036 -2.909; H 1.811 1.482 -3.197; H 3.121 1.700 -2.388; O -0.059 4.548 1.989; H 0.856 4.788 1.778; H -0.549 4.608 1.132; O 0.253 -2.671 -3.203; H 0.697 -1.944 -2.699; H 0.777 -2.799 -4.008"}], "run_times": ["a search by a learned potential (OrbMol-v2, with a cheap continuum), with single points by B3LYP-D4 in C-PCM water in PySCF, 4 runs (3 to 21 atoms): 18 to 179 s each on 8 vCPUs (AMD EPYC, Intel Xeon).", "relaxation of the likeliest forms by B3LYP-D4 in C-PCM water, in PySCF, 5 runs (14 to 21 atoms): 79 to 408 s each on 8 vCPUs (AMD EPYC).", "a search by a learned potential (OrbMol-v2, with a cheap continuum), with single points and forces by B3LYP-D4 in C-PCM water in PySCF, 2 runs (20 to 21 atoms): 150 to 258 s each on 8 vCPUs (AMD EPYC).", "relaxation of the likeliest forms by B3LYP-D4 in C-PCM water, in PySCF, 2 runs (3 to 4 atoms): 17 to 23 s each on 4 vCPUs (AMD EPYC).", "vibrations by B3LYP-D4 in C-PCM water, in PySCF, 4 runs (3 to 15 atoms): 5 to 406 s each on 4 vCPUs (AMD EPYC).", "def2-TZVPD single points in PySCF, in four functionals in SMD water, and in ωB97M-V also in C-PCM and a vacuum, 11 runs (3 to 21 atoms): 11 to 449 s each on 4 vCPUs (AMD EPYC, Intel Xeon).", "vibrations by B3LYP-D4 in C-PCM water, in PySCF, 4 runs (17 to 21 atoms): 134 to 353 s each on 16 vCPUs (AMD EPYC).", "a search of outer waters by a learned potential (OrbMol-v2, with a cheap continuum), 6 runs (40 to 57 atoms): 514 to 1,366 s each on 32 vCPUs (AMD EPYC).", "relaxation with outer waters by B3LYP-D4 in C-PCM water, in PySCF, 6 runs (40 to 57 atoms): 252 to 841 s each on 16 vCPUs (AMD EPYC).", "vibrations with outer waters by B3LYP-D4 in C-PCM water, in PySCF, 7 runs (40 to 57 atoms): 763 to 2,566 s each on 32 vCPUs (AMD EPYC, Intel Xeon).", "def2-TZVPD single points in PySCF, in three functionals in SMD water, 3 runs (54 to 57 atoms): 770 to 1,033 s each on 16 vCPUs (AMD EPYC).", "def2-TZVPD single points in PySCF, in three functionals in SMD water, 3 runs (40 atoms): 663 to 699 s each on 8 vCPUs (AMD EPYC)."]}